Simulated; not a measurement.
{"formula": "FeNi2ZnN", "space_group": "P4/mmm", "property": "magnetic ground state among collinear orders", "method": {"name": "r²SCAN", "program": "dft", "known_error": "On metals of V to Ni other than oxides and halides in our tests, it told rightly whether a magnet has a net moment or is an antiferromagnet in 82 of 96, made strong magnets' net moments 14% too large on average, and gave moments to 13 of 22 that have no magnetic order. Its competing phases and elements may have used any of our builds. Put on one zero, their energies agreed within 0.13 meV per atom in nine of ten, but about one magnetic run in fifty ended in another state."}, "notes": ["The moments are spins alone, and a site's is that within a sphere whose radius is about 0.4 of its atom's shortest bond.", "Plain r²SCAN's moments in the antiferromagnetic metals that we tested were about right where the measured ones are large, but 1 to 2 μB too high where those are about 2 μB or less. Plain r²SCAN also gives moments, small or large, to many metals that have no magnetic order."], "caution": "Some of these results are doubtful; see the notes after them.", "values": {"magnetic_order": "antiferromagnetic", "kind_of_order_is_decided_in_this_method": true, "net_moment_μB_per_formula_unit": 0.0, "site_moments_μB": {"Fe": [2.24, -2.24], "Zn": [0.04, -0.04]}, "list_of_orders": [{"order": "the ground state's order (spins opposed in all of the Fe–Fe pairs at 3.71 Å and none at 3.79 Å)", "energy_meV_per_magnetic_atom": -141}, {"order": "spins opposed in none of the Fe–Fe pairs at 3.71 Å and half at 3.79 Å", "energy_meV_per_magnetic_atom": -69}, {"order": "spins opposed in none of the Fe–Fe pairs at 3.71 Å and all at 3.79 Å", "energy_meV_per_magnetic_atom": -21}, {"order": "spins opposed in all of the Fe–Fe pairs at 3.71 Å and all at 3.79 Å", "energy_meV_per_magnetic_atom": -12.7}, {"order": "parallel spins", "energy_meV_per_magnetic_atom": 0}]}, "structure": {"cell": {"a": 3.76, "c": 3.751}, "sites": [["Fe", "1a", 0, 0, 0], ["Ni", "2e", 0, 0.5, 0.5], ["Zn", "1c", 0.5, 0.5, 0], ["N", "1b", 0, 0, 0.5]], "relaxed_in": "r²SCAN", "starting_structure": "a calculated one from the Alexandria database"}, "ground_state": {"method": "r²SCAN", "program": "dft", "energy_above_hull_meV_per_atom": 21}, "notes_on_the_results": {"notes": ["By their coarse meshes of k-points, the list's energies can be several meV off.", "Spins are opposed in 1/3 of the Fe–Fe pairs at 3.76 Å and in 2/3 at 5.31 Å. The spins form alternating (001) layers, 3.8 Å apart. The pairs that N bridges at over 140° are Fe–N–Fe at 3.75 Å (180°), all opposed.", "This is the lowest state found from 11 collinear starts. The list's distances and energies, per Fe, are from rougher runs with fewer k-points, on the structure relaxed from parallel spins. With the two compared states relaxed and with the full k-points, this state lies 151 meV per Fe below parallel spins. The list leaves out further states, from +18.1 up."]}}